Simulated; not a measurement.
{"formula": "Na4TiS4", "space_group": "P-42_1c", "property": "refractive index and optical absorption", "method": {"name": "r²SCAN by independent particles, moved to HSE06's gap, without excitons, local fields, phonons or spin–orbit coupling", "program": "dft", "known_error": "In our tests on 54 crystals with direct gaps over 1.2 eV, it missed the refractive index measured below the gap by 3% on average, while Abbe numbers were about a quarter too high, and absorption near the edge was often only half the measured."}, "notes": ["The onsets share the error of HSE06's gap. In our tests on 150 semiconductors to which it gave 1 to 4 eV, HSE06 missed the measured gap by 0.3 eV on average, and was up to about 1 eV too narrow in ionic ones.", "Coordinates of k are in the reciprocal axes of the conventional cell.", "The remaining notes are on the crystal's structure and ground state.", "The gap in r²SCAN is typically 20 to 30% too narrow, by our tests."], "caution": "The crystal's structure or ground state is in some doubt; see the notes after the results.", "values": {"refractive_index_at_long_wavelengths": 2.05, "electronic_permittivity": 4.21, "refractive_index_at_589_nm": 2.17, "refractive_index_at_589_nm_by_polarisation": {"across c": 2.19, "along c": 2.13}, "birefringence_at_long_wavelengths": 0.043, "birefringence_at_589_nm": 0.055, "abbe_number": 12, "onset_of_direct_absorption_at_1_per_μm_eV": 3.41, "onset_above_band_gap_eV": 0.03, "onset_of_direct_absorption_at_10_per_μm_eV": 3.67, "direct_absorption_at_589_nm_per_μm": 0, "efficiency_of_an_ideal_solar_cell_0.5_μm_thick_by_direct_absorption_percent": 1.6}, "structure": {"cell": {"a": 7.743, "c": 6.864}, "sites": [["Na", "8e", 0.0904, 0.3008, 0.4664], ["Ti", "2a", 0, 0, 0], ["S", "8e", 0.0855, 0.7698, 0.8173]], "relaxed_in": "r²SCAN", "starting_structure": "a calculated one from the Open Quantum Materials Database"}, "ground_state": {"method": "r²SCAN", "program": "dft", "energy_above_hull_meV_per_atom": 15, "magnetic_order": "none"}, "notes_on_the_results": {"notes": ["Every transition is moved up by 0.80 eV, which makes the least direct gap 3.40 eV, as in HSE06. That is also its band gap, to within 0.02 eV.", "The transition across r²SCAN's least direct gap, at a point near k = (0.07, 0.03, 0), is weak: its Kane energy 2|p|²/m is 0.17 eV, as a mean over polarisations (0.26 across c and 0.00 along c). The first transition at that point whose mean Kane energy is 1 eV or more lies 1.83 eV higher.", "The polarisations' onsets lie close together: their spread, from where one reaches 1 per μm to where all do, is 0.07 eV.", "Up to 10 eV, the mean ε₂, smoothed by 0.1 eV, has peaks of 5.2 at 4.7 eV, 5.9 at 5.7 eV, 3.9 at 6.5 eV and 4.1 at 9.3 eV.", "The remaining notes are on the crystal's structure and ground state.", "The crystal lies 15 meV per atom above another structure of this formula, one built by analogy with a form of Na₄TiO₄, in space group P-1."]}, "run_times": {"this_property": ["HSE06 single point with band energies (18 atoms, 36 k-points, bands at 6 k-points): 50 s on 16 vCPUs (Intel Xeon).", "r²SCAN single point with independent-particle optics (18 atoms, 48 k-points, 12-point k-mesh for the optics, 159 bands, k·p interpolation between the k-points): 2.1 min on 4 vCPUs (Intel Xeon).", "r²SCAN single point with independent-particle optics (18 atoms, 48 k-points, 1 k-point for the optics, 45 empty bands): 38 s on 4 vCPUs (Intel Xeon).", "Together these used 24 vCPU-minutes."]}}